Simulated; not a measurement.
{"formula": "AgMg2AlTe4", "space_group": "I-42m", "property": "point defect", "of": {"defect": "Be on Al's site"}, "method": {"name": "HSE06 supercell at one k-point, with the atoms held where r²SCAN+rVV10 left them after a search in PBEsol, and corrected for its size", "program": "VASP 6.6.1, with our DFT code for the band gap and the permittivities, and pydefect 0.10.1 for the correction", "known_error": "Only two deep acceptors' levels were checked, which were 0.06 and 0.13 eV deeper than measured."}, "notes": ["Charges from +1 to −1 were calculated, in a supercell of 48 atoms whose images lie 11.9 Å apart. There, at one mean-value k-point, away from Γ, VASP relaxed nine defect structures with PBEsol, and then, with r²SCAN+rVV10, the best at each charge that the defect held. A relaxation stops, often at its first step in the second functional, once it is predicted to gain under 4 meV more in the first or 8 meV in the second, and that gain is counted. One that runs out of steps may have up to 50 meV left. The size correction (after Kumagai and Oba) uses a static permittivity of 8.0 to 8.1 by axis.", "Only the nearest neighbours are listed, so longer bonds may be left out.", "The remaining notes are on the crystal's structure and ground state.", "r²SCAN+rVV10 puts Cu's and Ag's filled d levels too high, so such a compound's gap is typically 0.6 to 1.1 eV too narrow, and can close.", "With spin–orbit coupling a gap in r²SCAN+rVV10 is usually too narrow, so it needn't be nearer the real one than the gap without."], "caution": "Some of these results are doubtful; see the notes after them.", "values": {"host_band_gap_eV": 2.68, "stable_charges": [0, -1], "transition_levels": [{"charges": "0/-1", "above_valence_band_eV": 0.26, "below_conduction_band_eV": 2.41}]}, "structure": {"cell": {"a": 6.402, "c": 12.414}, "sites": [["Ag", "2a", 0, 0, 0], ["Mg", "4d", 0, 0.5, 0.25], ["Al", "2b", 0, 0, 0.5], ["Te", "8i", 0.2378, 0.2378, 0.3794]], "relaxed_in": "r²SCAN+rVV10", "starting_structure": "a calculated one from the Alexandria database"}, "ground_state": {"method": "r²SCAN+rVV10", "program": "our DFT code", "energy_above_hull_meV_per_atom": 6, "magnetic_order": "none"}, "notes_on_the_results": {"notes": ["VASP then ran HSE06 on three of the defect's structures and on the perfect cell, with the atoms held. Those are the states that were stable in r²SCAN or might become so, and the hybrid hasn't tested any other charge. The valence-band top is the perfect cell's highest level, moved by r²SCAN's step from its k-point to the true top, and the gap of 2.7 eV is HSE06's by our DFT code. These values leave out spin–orbit coupling, which narrows the ground state's gap by 0.19 eV.", "As the Fermi level rises through the gap, the defect's charge goes from 0 to −1. (0/−1) lies 0.26 eV above the valence-band top and 2.41 eV below the conduction-band bottom. No positive state was found to be stable in the gap (though the crossing (+1/0) lies only 0.06 eV inside the valence band).", "Counting from the valence-band top, the study from r²SCAN+rVV10's energies, in the same gap, has (0/−1) at 0.47 eV.", "At a charge of −1, it has 4 Te at 2.46 Å, where Al had 4 Te at 2.62 Å. At a charge of 0, with one unpaired electron and 34% of the atoms' spin on two Te, it has 4 Te at 2.45 Å, where Al had 4 Te at 2.62 Å.", "HSE06 often makes so wide a gap too narrow, by a few tenths of an eV or, in the widest, by over 2 eV, so levels may lie further from one edge or both than is given, and one just inside the true gap may be missed."]}, "run_times": {"this_property": ["Our DFT code, r²SCAN single point, 2 runs (8 atoms): 10 s (36 k-points) and 26 s (147 k-points) on 4 vCPUs.", "Our DFT code, r²SCAN single point with band energies, 3 runs (8 atoms): from 5 s (75 k-points, bands at 4 k-points) to 17 s (36 k-points, bands at 39 k-points) on 4 vCPUs (Intel Xeon 6975P-C), summing to 30 s.", "Our DFT code, HSE06 single point with band energies (8 atoms, 75 k-points, bands at 3 k-points): 78 s on 16 vCPUs (AMD EPYC).", "Our DFT code, r²SCAN DFPT Γ-point phonons, permittivity and Born charges with their ground state (8 atoms, 75 k-points, 7×7×7 k-mesh for the density and further k-points of its own for the field's response): 43 s on 16 vCPUs (AMD EPYC).", "pydefect, finite-size charge corrections, 14 runs: 2 to 3 s each on 4 vCPUs (AMD EPYC), summing to 32 s.", "Its runs, timed or not, include those on the perfect crystal, and the semilocal search for the defect's structures."]}}